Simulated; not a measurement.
{"series": "Loss of Cl from MF2Cl2 as a radical, in the gas", "what_changes": "the central atom, M", "about": "These values are gathered from the members' own records, and the series may have further members that aren't given here. A pair of members is compared in the methods that have both. The methods disagree on it if two put it in opposite orders, each by more than any stated margin, and it's otherwise too close to tell if one is within that margin. Signs are counted likewise. A percentage is null where the mean size is within the margin. Agreement between methods doesn't show that they're right.", "quantities": [{"quantity": "the reaction's enthalpy at 298 K, in kJ/mol", "methods_and_checks": [{"for": ["TiF2Cl2", "ZrF2Cl2", "HfF2Cl2"], "about": "Single points, in Gaussian bases, on PBE0-D3(BJ) structures, with shared vibrational and spin–orbit terms. CCSD(T) is in a triple-zeta basis, with MP2's correction to quadruple zeta. A member may never have been made. The check that follows covers only the members that are marked as within it. On 30 measured transition metals' bond enthalpies (nearly all to F, Cl or methyl, and none of them to Zr or Hf), ωB97M-V is off by a mean of 18 kJ/mol (4.8%), and passes the marks that were set beforehand."}, {"for": ["CF2Cl2", "SiF2Cl2", "GeF2Cl2", "SnF2Cl2"], "about": "Single points, in Gaussian bases, on PBE0-D3(BJ) structures, with shared vibrational and spin–orbit terms. CCSD(T) is in a triple-zeta basis, with MP2's correction to quadruple zeta. A member may never have been made. The check that follows covers only the members that are marked as within it. On 36 measured main-group bond enthalpies (nearly all to H, halogens or alkyls, and none of them to Ga or In), ωB97M-V is off by a mean of 10 kJ/mol (3.1%), and passes the marks that were set beforehand."}], "members": [{"member": "TiF2Cl2", "note": "It's within the check.", "ωB97M-V": 367.4, "PBE0-D3(BJ)": 380.9, "r²SCAN-D4": 417.3, "ωB97M(2)": 383.6, "CCSD(T)": 379.4}, {"member": "ZrF2Cl2", "ωB97M-V": 486.8, "PBE0-D3(BJ)": 483.7, "r²SCAN-D4": 491.5, "ωB97M(2)": 484.5, "CCSD(T)": 481.6}, {"member": "HfF2Cl2", "ωB97M-V": 509.6, "PBE0-D3(BJ)": 502.2, "r²SCAN-D4": 509.0, "ωB97M(2)": 505.9, "CCSD(T)": 506.9}, {"member": "CF2Cl2", "note": "It's within the check.", "ωB97M-V": 343.9, "PBE0-D3(BJ)": 329.3, "r²SCAN-D4": 324.8, "ωB97M(2)": 339.8, "CCSD(T)": 333.9}, {"member": "SiF2Cl2", "note": "It's within the check.", "ωB97M-V": 486.7, "PBE0-D3(BJ)": 468.2, "r²SCAN-D4": 468.6, "ωB97M(2)": 480.6, "CCSD(T)": 477.7}, {"member": "GeF2Cl2", "note": "It's within the check.", "ωB97M-V": 380.9, "PBE0-D3(BJ)": 377.9, "r²SCAN-D4": 376.6, "ωB97M(2)": 387.3, "CCSD(T)": 388.4}, {"member": "SnF2Cl2", "note": "It's within the check.", "ωB97M-V": 350.0, "PBE0-D3(BJ)": 343.8, "r²SCAN-D4": 343.0, "ωB97M(2)": 352.2, "CCSD(T)": 349.6}], "agreement": {"margin": 4.0, "all methods": {"on_each_member's_sign": {"agree": 7, "disagree": 0}, "on_each_pair's_order": {"agree": 19, "disagree": 1, "too_close_to_tell": 1}}, "PBE0-D3(BJ) against ωB97M-V": {"on_each_member's_sign": {"agree": 7, "disagree": 0}, "on_each_pair's_order": {"agree": 19, "disagree": 0, "too_close_to_tell": 2}, "mean_difference": -5.61, "mean_absolute_difference_as_percent_of_the_mean_size": 2.3, "mean_absolute_difference_in_changes_between_members_as_percent_of_their_mean_size": 13.9}, "r²SCAN-D4 against ωB97M-V": {"on_each_member's_sign": {"agree": 7, "disagree": 0}, "on_each_pair's_order": {"agree": 19, "disagree": 1, "too_close_to_tell": 1}, "mean_difference": 0.786, "mean_absolute_difference_as_percent_of_the_mean_size": 3.5, "mean_absolute_difference_in_changes_between_members_as_percent_of_their_mean_size": 29.1}, "ωB97M(2) against ωB97M-V": {"on_each_member's_sign": {"agree": 7, "disagree": 0}, "on_each_pair's_order": {"agree": 19, "disagree": 0, "too_close_to_tell": 2}, "mean_difference": 1.23, "mean_absolute_difference_as_percent_of_the_mean_size": 1.4, "mean_absolute_difference_in_changes_between_members_as_percent_of_their_mean_size": 10.5}, "CCSD(T) against ωB97M-V": {"on_each_member's_sign": {"agree": 7, "disagree": 0}, "on_each_pair's_order": {"agree": 20, "disagree": 0, "too_close_to_tell": 1}, "mean_difference": -1.11, "mean_absolute_difference_as_percent_of_the_mean_size": 1.6, "mean_absolute_difference_in_changes_between_members_as_percent_of_their_mean_size": 11.7}}}, {"quantity": "the length of the bond that breaks, in Å", "methods_and_checks": ["Relaxed in PBE0-D3(BJ), in the DFT code. On 33 measured gas-phase bond lengths, PBE0-D3(BJ) is off by a mean of 0.009 Å (0.5%), and passes the marks that were set beforehand."], "members": [{"member": "TiF2Cl2", "PBE0-D3(BJ)": 2.172}, {"member": "ZrF2Cl2", "PBE0-D3(BJ)": 2.332}, {"member": "HfF2Cl2", "PBE0-D3(BJ)": 2.317}, {"member": "CF2Cl2", "PBE0-D3(BJ)": 1.758}, {"member": "SiF2Cl2", "PBE0-D3(BJ)": 2.007}, {"member": "GeF2Cl2", "PBE0-D3(BJ)": 2.093}, {"member": "SnF2Cl2", "PBE0-D3(BJ)": 2.273}]}]}